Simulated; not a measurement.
{"formula": "ZrTiBr6", "space_group": "P-1", "property": "magnetic ordering temperature, exchange couplings and magnons", "method": {"name": "r²SCAN+U+rVV10 (U = 1.4 eV on Ti) fit to collinear orders' energies, with a classical Monte Carlo", "program": "The DFT code and UppASD 6.0.2", "known_error": "On oxides and fluorides with a U it was mostly too low, and came within a quarter of the measured ordering temperature for 7 of 9 in our first test but only 1 of 11 in a second, where it gave 0.1 to 2 times the measured one, and it was far too high for a ferromagnetic iodide."}, "notes": ["The couplings are from the energies of collinear orders, with the relaxed crystal held. 14 runs were made, in cells of up to 32 atoms. The k-meshes have 12 to 18 points.", "The Curie–Weiss temperature is much rougher than an ordering temperature, and can have the wrong sign where couplings compete.", "A coupling's neighbours are the number of such pairs that an atom of its first site has, on average.", "With the same couplings, quantum spins S would have mean-field and Curie–Weiss temperatures (S + 1)/S times as large as these classical ones.", "With a U the couplings and magnons may still be too strong. Classical spins order too low, which can hide that in the temperature.", "An element's sites are numbered as they come in the structure.", "The remaining notes are on the crystal's structure and ground state.", "The crystal's structure is within 0.1 Å of space group C2/m.", "In our tests on five chlorides and bromides, the gap in r²SCAN with a U was up to 1.5 eV too narrow.", "r²SCAN+U+rVV10 can choose the wrong magnetic order, or give one to a crystal that really has none.", "With a U, an order of the d orbitals can distort a crystal far more than it really does."], "caution": "Some of these results are doubtful; see the notes after them.", "values": {"curie_temperature_K": null, "mean_field_temperature_K": 196, "curie_weiss_temperature_K": -196, "model_keeps_the_order": true, "magnon_bandwidth_meV": 51, "mean_spins_with_what_they_induce_μB": {"Ti2": 2.0, "Ti1": 2.0}, "chief_couplings": [{"pair": "Ti2–Ti1", "distance_Å": 6.42, "neighbours": 2, "spins": "opposed", "J_meV": -25.4}]}, "structure": {"cell": {"a": 6.633, "b": 9.222, "c": 9.238, "alpha": 76.96, "beta": 68.97, "gamma": 68.97}, "sites": [["Zr", "2i", 0.2446, 0.7516, 0.7486], ["Ti", "1a", 0, 0, 0], ["Ti", "1h", 0.5, 0.5, 0.5], ["Br", "2i", 0.0344, 0.9661, 0.2873], ["Br", "2i", 0.0356, 0.2849, 0.9671], ["Br", "2i", 0.0514, 0.6267, 0.6269], ["Br", "2i", 0.4436, 0.874, 0.8722], ["Br", "2i", 0.4689, 0.2138, 0.5337], ["Br", "2i", 0.4702, 0.5323, 0.214]], "relaxed_in": "r²SCAN+U+rVV10 (U = 1.4 eV on Ti)", "starting_structure": "a calculated one from the Open Quantum Materials Database"}, "ground_state": {"method": "r²SCAN+U+rVV10", "program": "dft", "energy_above_hull_meV_per_atom": 0, "magnetic_order": "ferrimagnetic"}, "notes_on_the_results": {"notes": ["They are fitted to E = −Σ J e·e over pairs of unit vectors, so a positive J favours parallel spins. There are 7 couplings, out to 9.2 Å, which take in those of longer bonds. Of the couplings, 6 are too small to tell from none, and taken as none. The fit has no separate term for 4 bonds within that reach, the shortest at 9.23 Å, so their couplings are either missing or taken in by others. The fit misses the energies by 0.12 meV per spin, where those energies span 51 meV per spin.", "All of one atom's couplings add up to: Ti2 +50.7, Ti1 +50.7 meV. In such a sum each counts as positive where it favours this order. In the model, parallel spins lie 51 meV per spin above this order, with the structure held.", "In the model this order is stable against every small turn, so no spiral, canting or other order lies lower.", "In a classical Monte Carlo (UppASD) it orders at 6.0 K, against 196 K in mean field. Its couplings of over a twentieth of the strongest join the spins only into chains. The Monte Carlo's figure then rests on what little holds the order together, and on the shape of the sample that was simulated, so it isn't given as a value. Whether and where the real crystal orders would also depend on quantum fluctuations and on the anisotropy, which is left out.", "The magnons are from linear spin-wave theory without anisotropy, and long waves travel at 49 km/s in the fastest direction. The long waves' speed in the slowest direction couldn't be settled.", "The remaining notes are on the crystal's structure and ground state.", "The crystal's relaxation began in space group P-31m with 8 atoms in the primitive cell, and didn't keep that symmetry.", "Its opposed Ti moments are equal, as in an antiferromagnet, and it counts as ferrimagnetic only because no symmetry relates their sites."]}, "run_times": {"this_property": ["r²SCAN+U+rVV10 single point, 14 runs (spin-polarised): from 8 s (16 atoms, 18 k-points) to 44 s (32 atoms, 12 k-points) on 16 vCPUs, summing to 7.1 min.", "UppASD, classical Heisenberg Monte Carlo temperature scan with the model's ground state and spin waves (2 spins and 2 couplings per cell, supercells of some thousands of spins): 30 s on 16 vCPUs (AMD EPYC).", "Together these used 2.0 vCPU-hours."]}}